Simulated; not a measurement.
{"series": "Exchange of Cp in MCp(CO)2 with H2, in the gas", "what_changes": "the central atom, M", "about": "These values are gathered from the members' own records, and the series may have further members that aren't given here. A pair of members is compared in the methods that have both. The methods disagree on it if two put it in opposite orders, each by more than any stated margin, and it's otherwise too close to tell if one is within that margin. Signs are counted likewise. A percentage is null where the mean size is within the margin. Agreement between methods doesn't show that they're right.", "quantities": [{"quantity": "the reaction's enthalpy at 298 K, in kJ/mol", "methods_and_checks": ["Single points, in Gaussian bases, on PBE0-D3(BJ) structures, with shared vibrational and spin–orbit terms. CCSD(T) is in a triple-zeta basis, with MP2's correction to quadruple zeta. A member may never have been made. The check that follows covers only the members that are marked as within it. On 30 measured exchange enthalpies (nearly all the mean, per ligand, of replacing all of a centre's halides, methyls or hydrides with HF or water), ωB97M-V is off by a mean of 5 kJ/mol (11%), and passes the marks that were set beforehand."], "members": [{"member": "CoCp(CO)2", "note": "ωB97M-V's reaction energy is 87 kJ/mol below CCSD(T)'s 284 (both electronic), so the main value is unsure. The methods disagree on the spin of CoH(CO)2: the broken-symmetry singlet (a mixture of spins, with ⟨S²⟩ = 0.82 in ωB97M-V) is lower in ωB97M(2). Every value is for the triplet. CCSD(T) is unsure for CoCp(CO)2, whose T1 diagnostic is 0.043. CCSD(T) is unsure for CoH(CO)2, whose T1 diagnostic is 0.043. Its own record has more doubts.", "ωB97M-V": 197.9, "PBE0-D3(BJ)": 204.7, "r²SCAN-D4": 255.5, "ωB97M(2)": 407.8, "CCSD(T)": 284.6}, {"member": "RhCp(CO)2", "ωB97M-V": 169.9, "PBE0-D3(BJ)": 173.0, "r²SCAN-D4": 184.3, "ωB97M(2)": 206.4, "CCSD(T)": 188.2}, {"member": "IrCp(CO)2", "ωB97M-V": 210.3, "PBE0-D3(BJ)": 204.2, "r²SCAN-D4": 201.2, "ωB97M(2)": 235.5, "CCSD(T)": 208.0}], "agreement": {"margin": 4.0, "all methods": {"on_each_member's_sign": {"agree": 3, "disagree": 0}, "on_each_pair's_order": {"agree": 2, "disagree": 1}}, "PBE0-D3(BJ) against ωB97M-V": {"on_each_member's_sign": {"agree": 3, "disagree": 0}, "on_each_pair's_order": {"agree": 2, "disagree": 0, "too_close_to_tell": 1}, "mean_difference": 1.27, "mean_absolute_difference_as_percent_of_the_mean_size": 2.8, "mean_absolute_difference_in_changes_between_members_as_percent_of_their_mean_size": 31.9}, "r²SCAN-D4 against ωB97M-V": {"on_each_member's_sign": {"agree": 3, "disagree": 0}, "on_each_pair's_order": {"agree": 2, "disagree": 1}, "mean_difference": 21.0, "mean_absolute_difference_as_percent_of_the_mean_size": 14.0, "mean_absolute_difference_in_changes_between_members_as_percent_of_their_mean_size": 165.1}, "ωB97M(2) against ωB97M-V": {"on_each_member's_sign": {"agree": 3, "disagree": 0}, "on_each_pair's_order": {"agree": 2, "disagree": 1}, "mean_difference": 90.5, "mean_absolute_difference_as_percent_of_the_mean_size": 47.0, "mean_absolute_difference_in_changes_between_members_as_percent_of_their_mean_size": 457.2}, "CCSD(T) against ωB97M-V": {"on_each_member's_sign": {"agree": 3, "disagree": 0}, "on_each_pair's_order": {"agree": 2, "disagree": 1}, "mean_difference": 34.2, "mean_absolute_difference_as_percent_of_the_mean_size": 18.6, "mean_absolute_difference_in_changes_between_members_as_percent_of_their_mean_size": 220.3}}}]}